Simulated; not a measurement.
{"formula": "RhAuBi6", "space_group": "R-3", "property": "orbital make-up of the electronic states", "method": {"name": "r²SCAN+rVV10, with Löwdin's projections of the states", "program": "our DFT code", "known_error": "In our tests on 61 crystals, our DFT code and VASP agreed within 0.05 eV on a centre and 1 point on a share nine times in ten, but another choice of orbitals often changes a share by 10 to 60% of itself, and typically moves a centre by 0.1 eV, or by 0.3 for an early metal's d and 0.7 for a metal's p."}, "notes": ["Our DFT code projects the states on free atoms' orbitals, made orthogonal by Löwdin's method, and our own script averages over energy, so counts and shares are approximate.", "A shell's centre is the mean energy of the middle 80% of its filled states, over all its element's atoms, and its marks are the means around their 10% and 90% points. Its count includes its share of the bonds, so a formally empty shell has one too.", "Energies are from the Fermi level, and states are counted down to −12 eV, or −17 for Bi 6s and Bi 6p. A shell may have gaps between its marks, so its centre is a mean and needn't be a level. Weight in a distant band can pull a mark far out, and the centre too.", "Densities of states are of both spins, and are converged to about 5%, except beside narrow peaks and in dips. Those at the Fermi level are averaged over about 0.1 eV, so beside a steep edge they take in its tail.", "The rest of the states lies in shells that aren't named, such as most elements' outer s, or in no orbital, as between the atoms. Most metals' empty p shells aren't projected on, so their neighbours' counts and shares take in part of that weight.", "These states are calculated without spin–orbit coupling, which would split Au 5d and Bi 6p."], "structure": {"cell": {"a": 6.779, "c": 16.875}, "sites": [["Rh", "3a", 0, 0, 0], ["Au", "3b", 0, 0, 0.5], ["Bi", "18f", 0.0333, 0.3073, 0.7549]], "relaxed_in": "r²SCAN+rVV10", "starting_structure": "a calculated one from the Alexandria database"}, "values": {"filled_shells": {"Rh 4d": {"electrons_per_atom": 8.5, "centre_eV": -2.48, "lower_mark_eV": -4.1, "upper_mark_eV": -1.1}, "Au 5d": {"electrons_per_atom": 9.6, "centre_eV": -4.91, "lower_mark_eV": -5.4, "upper_mark_eV": -3.6}, "Bi 6s": {"electrons_per_atom": 1.9, "centre_eV": -10.91, "lower_mark_eV": -12.6, "upper_mark_eV": -6.2}, "Bi 6p": {"electrons_per_atom": 3.1, "centre_eV": -2.83, "lower_mark_eV": -6.6, "upper_mark_eV": -0.6}}, "states_at_the_fermi_level_per_eV_per_atom": 0.49, "mean_states_per_eV_per_atom_in_ranges_from_the_fermi_level": {"−1.5 to 0 eV": 0.63, "−0.3 to 0 eV": 0.52, "0 to 0.3 eV": 0.49, "0 to 1.5 eV": 0.46}, "shares_at_the_fermi_level_percent": {"Bi 6p": 78, "Rh 4d": 10, "Bi 6s": 5, "Au 5d": 2, "the rest": 6}, "states_at_the_fermi_level_per_eV_per_atom_of_its_element": {"Rh 4d": 0.39, "Au 5d": 0.06, "Bi 6s": 0.034, "Bi 6p": 0.51}}, "ground_state": {"method": "r²SCAN+rVV10", "program": "our DFT code", "energy_above_hull_meV_per_atom": 81, "magnetic_order": "none"}, "notes_on_the_results": {"notes": ["Within 1.5 eV of the Fermi level the density of states, per eV and atom and averaged over about 0.1 eV, is highest (0.88) at the lower end of that range. Within 1.5 eV of the Fermi level it is lowest (0.31) at the upper end of that range."]}, "run_times": {"this_property": ["Our DFT code, r²SCAN+rVV10 single point with density of states (8 atoms, 7×7×7 k-mesh, 12×12×12 k-mesh for the density of states): 27 s on 16 vCPUs (AMD EPYC)."]}}